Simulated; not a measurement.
{"formula": "Ba6Zn2Ga", "space_group": "Fmmm", "property": "one free layer's structure and bands, and the energy to peel it off the crystal", "method": {"name": "r²SCAN+rVV10", "program": "dft", "known_error": "In our tests its exfoliation energies lay within the wide scatter of measurements for three crystals and 35% under the one measurement for a fourth, and of gapless layers only graphene has been compared, whose work function it put 0.3 eV too low."}, "notes": ["Energies are for each Å² that the layer has in the crystal.", "The layer's values leave out spin–orbit coupling.", "The layer was relaxed with about 14 Å of vacuum between its images, keeping its symmetry, and wasn't tested for distortions or unstable vibrations. Its cell is converged to about 0.3% by its stress, with any steps made between relaxations in fixed cells.", "The space group and the ground state are the bulk crystal's, as are the sizes of the errors in the later notes, though their warnings about the method hold for the layer too."], "caution": "Some of these results are doubtful; see the notes after them.", "structure": {"free_layer": {"layer_group_in_its_standard_setting": "cmmm", "cell": {"a": 5.728, "b": 9.065, "gamma": 108.42}, "columns": ["element", "x", "y", "height_Å"], "atoms": [["Ba", 0.3344, 0.6687, -1.885], ["Ba", 0.6656, 0.3312, -1.885], ["Ba", 0.0, 0.0, -1.868], ["Ba", 0.0, 0.0, 1.868], ["Ba", 0.3344, 0.6687, 1.885], ["Ba", 0.6656, 0.3312, 1.885], ["Zn", 0.1683, 0.3365, 0.0], ["Zn", 0.8317, 0.6635, 0.0], ["Ga", 0.5, 0.0, 0.0]], "relaxed_in": "r²SCAN+rVV10"}, "bulk_crystal": {"cell": {"a": 5.826, "b": 15.041, "c": 17.463}, "sites": [["Ba", "8h", 0, 0.3751, 0], ["Ba", "16m", 0, 0.1245, 0.1659], ["Zn", "8i", 0, 0, 0.3321], ["Ga", "4a", 0, 0, 0]], "relaxed_in": "r²SCAN+rVV10", "starting_structure": "a calculated one from the Alexandria database"}}, "values": {"exfoliation_energy_meV_per_Å2": 38.1, "exfoliation_energy_meV_per_atom": 215, "layer_band_gap_eV": 0.0, "layer_states_at_fermi_level_per_eV_per_atom": 0.59, "layer_work_function_eV": 2.81, "layer_magnetic_order": "none", "layer_thickness_between_outermost_nuclei_Å": 3.77, "layer_strain_when_freed_percent": {"least": -1.7, "greatest": -1.5}, "layer_spacing_in_the_crystal_Å": 7.52, "shortest_contact_between_layers_Å": 4.75}, "ground_state": {"method": "r²SCAN+rVV10", "program": "dft", "energy_above_hull_meV_per_atom": 0, "magnetic_order": "none"}, "notes_on_the_results": {"notes": ["Those differ slightly, which adds to the error of any difference between the runs, and can by itself fail a check.", "The shortest contact between the crystal's layers is Ba–Ba, which may be partly a chemical bond, unlike those in the van der Waals crystals of our tests."]}, "run_times": {"this_property": ["r²SCAN+rVV10 single point, 5 runs (9 atoms, 540 k-points): 27 to 41 s each on 16 vCPUs (AMD EPYC), summing to 2.8 min.", "r²SCAN+rVV10 single point, 2 runs (9 atoms, 60 k-points, cell with vacuum): 74 to 93 s each on 4 vCPUs (AMD EPYC).", "r²SCAN+rVV10 single point, 2 runs (9 atoms, 60 k-points, spin-polarised, cell with vacuum): 73 to 85 s each on 16 vCPUs (AMD EPYC).", "r²SCAN+rVV10 relaxation in a fixed cell, 5 runs (9 atoms, 60 k-points, cell with vacuum): from 51 s (2 steps) to 68 s (3 steps) on 16 vCPUs (AMD EPYC), summing to 5.2 min.", "r²SCAN+rVV10 single point with band energies (9 atoms, 60 k-points, bands at 82 k-points, cell with vacuum): 40 s on 16 vCPUs (AMD EPYC).", "Together these used 3.2 vCPU-hours."]}}